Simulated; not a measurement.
{"property": "capture of carriers at a defect's level", "host": "α-quartz SiO₂", "formula": "SiO2", "space_group": "P3_221", "defect": "B on a site of Si next to Mg on a site of Si", "symbol": "B_Si–Mg_Si", "level": "(-1/-2)", "method": "Every value is calculated by DFT, and not measured, in our plane-wave PAW DFT code. Each is under its method's name: the screened hybrid HSE06; DD-r²SCAN, which is r²SCAN with a share of 1/ε∞ = 0.417 of unscreened exact exchange; the middle-range hybrid HISS; or plain r²SCAN, whose gap is too narrow. The cell has 144 sites, on r²SCAN's lattice, with one mean-value k-point and smooth cutoffs centred on 510 eV (HSE06 and HISS) and 540 eV (DD-r²SCAN and r²SCAN). Each charge's start came from a search of many sites, shapes and spins in r²SCAN and HSE06, on an earlier build. HSE06 relaxed those starts. To find two states that a downhill path joins, one charge's structure is then given the other charge and relaxed. Each method relaxed both states at those spins, and followed each along the line through the minima, with closed shells kept unpolarised. Lower electronic states were searched for at both minima's structures, and not at the other points. The points take a looser SCF tolerance than the default, which moved a test's energy by under 0.2 meV. Where the carrier leaves its orbital on the defect, the difference of the two curves is extended as a straight line. Levels have Kumagai and Oba's correction (Phys. Rev. B 89, 195205), and count from that method's own band edges. The ions beyond the cell are added, as a second vibration that a point charge displaces, to the relaxation energies, Huang–Rhys factors, light, barriers and cross-sections. Cross-sections follow Alkauskas, Yan and Van de Walle (Phys. Rev. B 90, 075202), on each method's anharmonic curves. All take HSE06's electron–phonon coupling with the bands within 26 meV of the edge, uncorrected for the cell's charge, and a point charge's Sommerfeld factor at HSE06's harmonic mean mass. That analysis is by our own code. There is no spin–orbit coupling, dispersion term, vibrational entropy or narrowing of the gap by vibrations.", "lab_check": {"result": "This kind missed most of the marks that were set before it was compared with measurements. Only its levels passed. The figures are HSE06's, mostly for Si, Ge and GaN, and no gate oxide or silicon nitride was checked.", "levels": "Passed in HSE06 and DD-r²SCAN, and missed in the other two. 55 of 57 were found, and missed by 0.13 eV on average (10% of the gap), and by up to 0.67. DD-r²SCAN's missed by 0.13, HISS's by 0.18 and r²SCAN's by 0.28. Differences within a host missed by 0.14 eV, which is 90% of their mean size, though those over 0.2 eV had the right sign in 93% of pairs. The only three in oxides (Ga₂O₃ and ZnO) were all about 0.4 eV too shallow (34 to 71% of their depth). HSE06's gaps of GaN and AlN are 8% too narrow, and the other hybrids' 5 to 16% too wide. Oxides' gaps may be further off.", "relaxation_energies": "Missed. 20 were too large by 0.17 eV on average (53% of the measured mean), as an offset and not a factor, and the other hybrids' were larger still. In GaN about 0.07 eV of that comes from how the measured ones are defined. Changes within a host were good to 28%, and those over 0.1 eV had the right sign in 96% of pairs. Ten phonon energies were 37% too low, largely as they leave out the ions beyond the cell.", "light": "Missed. All 16 energies were too low, by 0.45 eV on average (17%; DD-r²SCAN's missed by 12% and HISS's by 11%) and by up to 1.3 in ZnO, though changes over 0.2 eV within a host all had the right sign. Ten widths in GaN were within 11% on average, but their order was unreliable.", "cross_sections": "Missed badly. 30 of 44 got a value. The 16 that release under three times their relaxation energy were off by a median factor of 10, and by up to 10⁵. The other 14 were off by a median factor of about 6,000, and by up to 10¹⁰ or more, nearly all too low, as were all 7 at attractive centres.", "barriers": "Missed. The cross-sections' own had a value for only 11, which missed by 0.02 eV on average, or as much as their size. Of the 16 classical barriers on the curves, 8 were under 0.1 eV, and the rest were 0.12 to 2.3 eV. So a high barrier or a small cross-section here doesn't show that the real capture is slow."}, "known_error": "A random sample, of 69 levels of 25 defects, was repeated in HSE06 in a cell about twice as large, at one k-point. In gaps over 2 eV the levels moved by 0.3% of the gap on average, the relaxation energies by 1.5% of their mean and the barriers by 5% of theirs. In narrower gaps those were 1.3%, 7% and 27%, the last mostly in a few cases. Cross-sections typically moved under twofold, but at worst by over 10⁵ (in Ge). By the later, fuller set of those repeats, about one in nine distances between the minima, and one in seven Huang–Rhys factors, moved by 10% or more. Searching 26 crossings in all coordinates changed their barriers by about 20% of their mean, and lowered 5 by over 0.1 eV. In a small cell, VASP's HSE06 repeated 172 sums of the two relaxation energies to 0.3% of their mean in the wider gaps, and to 0.5% in the narrower. In one more it ended in another electronic state, and was 55% higher. A barrier that rests on an extended curve is rough. Searching 61 defects again, with three times the random moves, found a lower state at 7 of their 183 stable charges (4%).", "definitions": "Q is the mass-weighted distance along the straight line from the higher charge's minimum (x = 0) to the lower's (x = 1). A charge's relaxation energy is its energy at the other's structure above its own minimum. Its phonon energy is from the cell's curvature along Q about that minimum, and its Huang–Rhys factor counts the phonons in its relaxation. A barrier on the curves is the least classical energy at which the two states meet, with the carrier at its band's edge. Tunnelling or a crossing off the line can make a real activation energy far lower, and a repulsive centre's field adds to it. Marcus's is (released − λ)²/4λ, for the mean relaxation energy λ, where the two are within twofold. A capture is inverted if it releases more than the final charge's relaxation energy. Light's energies are vertical ones, between the level and that band's edge. They're given where they lie in the gap and both charges keep the carrier on the defect, and don't show that it glows. A width is at half height, for a Gaussian. It takes one vibration along the line for all those in the cell, and so is narrower than they would give wherever soft and stiff ones both take part. A cross-section is for direct capture by many phonons alone, into one final structure, and is the coefficient over √(3kT/m), with the density-of-states mass. It leaves out capture through excited or hydrogen-like states, other vibrations, Auger capture and light, so a real one can be far larger. The carrier is taken to be in its band, though many oxides trap holes by themselves. A host's atom between the sites, with an empty site beside it, has sometimes just swung aside by about 1 Å, with its bonds whole. A small v is a vacancy.", "notes_with_values_in_HSE06_unless_they_name_another_method": ["Some of these results are doubtful; see the notes after them."], "band_gap_eV": {"HSE06": 7.82, "DD-r²SCAN": 10.58, "HISS": 8.97, "r²SCAN": 6.61}, "level_above_valence_band_eV": {"HSE06": 5.09, "DD-r²SCAN": 6.77, "HISS": 5.85, "r²SCAN": 3.98}, "distance_between_the_minima_u½Å": {"HSE06": 3.13, "DD-r²SCAN": 3.13, "HISS": 3.14, "r²SCAN": 3.16}, "longest_move_of_an_atom_Å": {"HSE06": 0.33, "DD-r²SCAN": 0.34, "HISS": 0.34, "r²SCAN": 0.35}, "part_of_each_relaxation_energy_from_ions_beyond_the_cell_eV": 0.33, "states": [{"charge": -1, "net_spin_μB": 0, "structure_in_HSE06": "One O lies between the sites, with 1 O at 1.53 Å, 1 Si at 1.81 Å and 1 Mg at 1.91 Å. One Mg lies 0.33 Å from a 4-fold site of Si, with 4 O at 1.83 to 2.03 Å. One B lies 0.58 Å from a 4-fold site of Si, with 3 O at 1.36 to 1.37 Å. A 2-fold site of O is empty, 1.75 Å from the O, 1.72 Å from the Mg and 2.20 Å from the B.", "relaxation_energy_eV": {"HSE06": 2.97, "DD-r²SCAN": 3.47, "HISS": 3.4, "r²SCAN": 2.33}, "phonon_energy_meV": {"HSE06": 68, "DD-r²SCAN": 72, "HISS": 72, "r²SCAN": 62}, "Huang_Rhys_factor": {"HSE06": 42.0, "DD-r²SCAN": 46.0, "HISS": 45.0, "r²SCAN": 35.0}}, {"charge": -2, "net_spin_μB": 1, "structure_in_HSE06": "One O lies between the sites, with 1 Si at 1.73 Å, 1 Mg at 1.91 Å and 1 O at 2.15 Å. One Mg lies on a 4-fold site of Si, with 4 O at 1.87 to 1.95 Å. One B lies 0.60 Å from a 4-fold site of Si, with 3 O at 1.36 to 1.37 Å. A 2-fold site of O is empty, 1.61 Å from the O, 1.76 Å from the Mg and 2.21 Å from the B.", "relaxation_is_a_rough_one_from_an_extended_curve_in": "HSE06, DD-r²SCAN, HISS and r²SCAN", "relaxation_energy_eV": {"HSE06": 4.34, "DD-r²SCAN": 4.7, "HISS": 4.73, "r²SCAN": 3.98}, "phonon_energy_meV": {"HSE06": 49, "DD-r²SCAN": 50, "HISS": 51, "r²SCAN": 47}, "Huang_Rhys_factor": {"HSE06": 84.0, "DD-r²SCAN": 90.0, "HISS": 89.0, "r²SCAN": 81.0}}], "electron_capture": {"reaction": "B_Si–Mg_Si(-1) + e⁻ → B_Si–Mg_Si(-2)", "centre": "repulsive", "energy_released_eV": {"HSE06": 2.73, "DD-r²SCAN": 3.81, "HISS": 3.12, "r²SCAN": 2.62}, "barrier_rests_on_an_extended_curve_in": "HSE06, DD-r²SCAN, HISS and r²SCAN", "barrier_on_the_curves_eV": {"DD-r²SCAN": 0.04}, "Marcus's_barrier_eV": {"HSE06": 0.06, "DD-r²SCAN": 0.0, "HISS": 0.05, "r²SCAN": 0.02}, "absorbed_light_that_frees_the_carrier_eV": {"HSE06": 5.7, "DD-r²SCAN": 7.28, "HISS": 6.52, "r²SCAN": 4.95}, "doubts_on_the_cross_section": "A point charge overstates the repulsion of so heavy or weakly screened a carrier.", "direct_multiphonon_cross_section_at_300_K_cm²": {"HSE06": 5.7e-23, "DD-r²SCAN": 1.3e-21, "HISS": 8.5e-23, "r²SCAN": 1.5e-22}, "its_range_among_the_hybrids_in_decades": 1.4, "in_HSE06": {"coupling_eV_per_u½Å": 0.0043, "coupling_taken_at": "B_Si–Mg_Si(-2)", "Sommerfeld_factor_at_300_K": 3.5e-05, "coefficient_at_300_K_cm³_per_s": 9.5e-16, "cross_section_cm²": {"150 K": 1.3e-24, "450 K": 5e-22}, "its_activation_energy_near_300_K_eV": 0.14}}, "hole_capture": {"reaction": "B_Si–Mg_Si(-2) + h⁺ → B_Si–Mg_Si(-1)", "centre": "attractive", "energy_released_eV": {"HSE06": 5.09, "DD-r²SCAN": 6.77, "HISS": 5.85, "r²SCAN": 3.98}, "barrier_on_the_curves_eV": {"HSE06": "not found, as the level stops moving", "DD-r²SCAN": "not found, as the level stops moving", "HISS": "not found, as the level stops moving", "r²SCAN": "not found, as the level stops moving"}, "Marcus's_barrier_eV": {"HSE06": 0.14, "DD-r²SCAN": 0.44, "HISS": 0.2, "r²SCAN": 0.05}, "emitted_light_eV": {"HSE06": 2.12, "DD-r²SCAN": 3.3, "HISS": 2.45, "r²SCAN": 1.65}, "its_width_at_0_K_eV": {"HSE06": 0.69, "DD-r²SCAN": 0.83, "HISS": 0.8, "r²SCAN": 0.57}, "no_cross_section": "The curves give none."}, "agreement_between_methods": {"the_level_lies": {"in the gap's upper half": "HSE06, DD-r²SCAN, HISS and r²SCAN"}, "the_electron's_capture_is": {"not inverted": "HSE06, DD-r²SCAN, HISS and r²SCAN"}, "the_hole's_capture_is": {"inverted": "HSE06, DD-r²SCAN, HISS and r²SCAN"}, "range_of_λ_among_the_hybrids_as_percent_of_its_mean": 11}, "atoms_in_HSE06": {"orbital_that_takes_the_carrier": "By Löwdin's projections at x = 0.5 and one k-point, which can make like atoms differ, it has 50% on O1 (mostly p) and 46% on O5 (mostly p), and 0% on the half of the atoms that is furthest from the defect.", "bonds_and_near_distances_that_change_most_Å_from_-1_to_-2": ["O5–O1 1.531 → 2.151", "O10–Si1 1.655 → 1.761", "Si1–O1 1.808 → 1.726", "O5–Mg1 2.028 → 1.951", "O8–Si1 1.617 → 1.666", "Si1–O9 1.629 → 1.678"], "columns": "atom | place at x = 0, in Å from the defect's middle | move to x = 1, in Å | moments at x = 0 and 1, in μB | Bader charges likewise", "nearest_atoms": ["O1 | -0.13 -0.47 -1.40 | 0.30 0.02 0.13 | 0.00 0.52 | -0.83 -1.23", "Mg1 | -1.51 0.38 -0.38 | 0.03 -0.17 -0.18 | 0.00 0.01 | 1.76 1.75", "B1 | 1.51 -0.31 1.67 | 0.01 0.00 0.01 | 0.00 0.00 | 2.44 2.45", "O2 | 2.42 -0.41 0.67 | 0.06 -0.01 0.07 | 0.00 0.01 | -1.66 -1.66", "O3 | 0.69 -1.37 1.90 | 0.03 -0.01 0.04 | 0.00 0.00 | -1.65 -1.65", "O4 | 1.35 0.83 2.42 | -0.01 0.01 0.00 | 0.00 0.00 | -1.66 -1.66", "O5 | -1.49 -1.03 -1.83 | -0.26 -0.03 -0.18 | 0.00 0.43 | -0.90 -1.31", "Si1 | -0.24 -2.03 -2.30 | -0.07 0.20 0.13 | 0.00 0.01 | 3.36 3.34", "O6 | -2.00 1.97 -1.15 | -0.02 -0.05 0.05 | 0.00 0.00 | -1.66 -1.66", "O7 | -2.31 -0.36 1.09 | 0.03 0.02 -0.06 | 0.00 0.00 | -1.66 -1.66", "O8 | 0.67 -2.79 -1.21 | -0.09 0.00 0.06 | 0.00 0.00 | -1.67 -1.67", "O9 | 0.61 -1.53 -3.60 | -0.03 0.03 0.04 | 0.00 0.00 | -1.67 -1.67", "O10 | -1.16 -3.25 -2.93 | 0.06 0.01 0.06 | 0.00 0.01 | -1.67 -1.66"]}, "curves_in_HSE06": {"columns": "x | Q in u½Å | the cell's energy in eV above its own minimum, of B_Si–Mg_Si(-1) | of B_Si–Mg_Si(-2). Brackets mark a point that the curve leaves out, as one charge's electrons are changing their state there or before it, and a dash one that wasn't obtained.", "points": ["-0.56 | -1.76 | 2.655 | –", "-0.44 | -1.38 | 1.444 | –", "-0.31 | -0.97 | 0.633 | –", "-0.19 | -0.58 | 0.209 | (4.201)", "0.00 | 0.00 | 0.000 | (3.848)", "0.25 | 0.78 | 0.275 | 2.127", "0.50 | 1.56 | 0.936 | 0.847", "0.75 | 2.35 | 1.787 | 0.192", "1.00 | 3.13 | 2.638 | 0.000", "1.21 | 3.78 | 3.261 | 0.115", "1.48 | 4.64 | 4.042 | 0.570", "1.78 | 5.56 | (5.033) | 1.401", "2.07 | 6.46 | – | 2.639"]}, "host_crystal": {"primitive_cell_Å": ["4.9192 0.0000 0.0000", "-2.4596 4.2602 0.0000", "0.0000 0.0000 5.4160"], "supercell_matrix": [[-2, 1, 0], [-2, -3, 0], [2, 1, 2]], "nearest_image_Å": 13, "means_over_directions_in_r²SCAN": {"optical_permittivity": 2.4, "static_permittivity": 4.5, "mean_longitudinal_optical_phonon_meV": 124}, "masses_of_one_band_and_valley_in_HSE06": {"electron": {"density_of_states": 0.49, "harmonic_mean": 0.49}, "hole": {"density_of_states": 4.2, "harmonic_mean": 3.0}}}, "notes_on_the_results": {"notes_with_values_in_HSE06_unless_they_name_another_method": ["At the other charge's structure B_Si–Mg_Si(-1) has a lower electronic state than the one whose values are given: by 0.77 eV in HSE06 (net spin 2 μB), 1.59 eV in DD-r²SCAN (net spin 2 μB), 1.19 eV in HISS (net spin 2 μB) and 0.50 eV in r²SCAN (net spin 2 μB).", "This B_Si–Mg_Si(-2) lies 1.69 eV above the lowest that was found at that charge, and so is metastable. The level between the two charges' lowest states is at 3.39 eV from the valence band's edge.", "In HSE06, DD-r²SCAN, HISS and r²SCAN the level stops moving along the line before it reaches the valence band. An excited state, which an extended curve may follow, or other motions could still take it there, so this doesn't show that holes are captured slowly.", "A level that involves a strongly relaxed state can depend on the cell. "]}, "run_times": ["HSE06 relaxation and search for lower electronic states in our DFT code, 4 runs (144 atoms): 22 to 39 s each on one H100.", "HSE06 in our DFT code: both charges' relaxations, the points of both curves, and the searches for lower electronic states (144 atoms): 162 s on one H100.", "HSE06 relaxation of the perfect supercell, and band edges in the primitive cell, in our DFT code (144 atoms): 15 s on one H200.", "HSE06 electron–phonon couplings with the band edges in our DFT code (144 atoms): 116 s on one H100.", "DD-r²SCAN in our DFT code: both charges' relaxations, the points of both curves, and the searches for lower electronic states (144 atoms): 257 s on one H100.", "DD-r²SCAN relaxation of the perfect supercell, and band edges in the primitive cell, in our DFT code (144 atoms): 14 s on one H200.", "HISS in our DFT code: both charges' relaxations, the points of both curves, and the searches for lower electronic states (144 atoms): 326 s on one H100.", "HISS relaxation of the perfect supercell, and band edges in the primitive cell, in our DFT code (144 atoms): 24 s on one H200.", "r²SCAN in our DFT code: both charges' relaxations, the points of both curves, and the searches for lower electronic states (144 atoms): 514 s on 32 vCPUs (Intel Xeon 6975P-C).", "r²SCAN relaxation of the perfect supercell, and band edges in the primitive cell, in our DFT code (144 atoms): 10 s on 32 vCPUs (AMD EPYC)."]}